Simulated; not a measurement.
{"material": "amorphous SiO₂/largely crystalline HfO₂ with an oxide layer of 75% Li and 25% W", "family": "dipole layers between amorphous silica and largely crystalline hafnia", "design": {"dopant": "Li", "codopant": "W", "share": 25}, "added_cations_1e14_per_cm2": {"Li": 5.44, "W": 1.81}, "method": "Learned potentials made this structure. NEP89 quenched the two films, and PET-MAD relaxed them, and then, with every mass set to 25 u, melted the middle of the stack at 5000 K, held it at 3200 K for 4.5 ps, cooled it to 1400 K in 9 ps and then to 100 K, and relaxed it. r²SCAN at 500 eV (PAW, Γ point, dipole correction) then relaxed it for up to 12 steps, towards 0.12 eV/Å. Atoms tagged 0 stayed where the potentials put them, and those tagged 2 moved as one body. The undoped stacks' and crystalline oxides' values were calculated beforehand in the DFT code, with the same PAW files. A threshold shift is the vacuum step of a blank, which is the same stack with a layer of HfO₂, less this stack's.", "check_against_measurements": "This method missed its check: for six elements, differences between mean shifts were 0.32 V off, where 0.25 was allowed and predicting no change gives 0.44. That supports a large change's direction, and not its size. The other quantities are unchecked. No measured shift was compared for Li. No measured shift was compared for W.", "limits": "There is no silicon channel, gate metal or fixed charge, and the layer was put at the interface by hand. The potentials have no explicit long-range electrostatics. PET-MAD's energies favour large dipoles more than r²SCAN's do, so it probably exaggerates differences between layers. The slab's free faces can set its gap. The melt's height is fixed by an assumed volume for each oxide, which the added thickness mostly repeats.", "note": "This is one small glass. Its step scatters from glass to glass by 0.6 to 1.2 V, depending on the layer, so only the mean of many is a prediction. A state's shares are as the DFT code divides it among the atoms, and another division would give other shares.", "zero_of_the_shifts": "The blank only adds HfO₂ to HfO₂, which should shift nothing, yet its vacuum step lies 0.26 ± 0.05 V from that of the stack with no layer, for an unknown cause. So the zero of these shifts is unsure by about that much, and those from the blank were mostly more negative than the measured ones.", "threshold_shift_of_all_cells_V": {"mean": -0.741, "standard_error": 0.079, "cells": 127, "mean_from_the_stack_with_no_layer": -0.474}, "r2SCAN": {"vacuum_step_hafnia_less_silica_eV": -1.558, "slab_gap_eV": 2.432, "highest_filled_state_shares": {"O": 0.92, "Si": 0.04, "Hf": 0.0, "W": 0.01, "Li": 0.02}, "lowest_empty_state_shares": {"O": 0.38, "Si": 0.0, "Hf": 0.09, "W": 0.52, "Li": 0.0}, "threshold_shift_V": 0.531, "largest_force_left_eV_per_angstrom": 0.15, "dopants": {"Li": {"effective_coordination_number": 2.88, "oxygen_bond_angstrom": 1.963, "share_of_its_oxygens_on_Si": 0.71, "share_of_its_oxygens_on_Hf": 0.47}, "W": {"effective_coordination_number": 4.6, "oxygen_bond_angstrom": 1.861, "share_of_its_oxygens_on_Si": 0.18, "share_of_its_oxygens_on_Hf": 0.64}}, "Si_O_Si_bridges": 40, "oxygens_on_one_Si": 16, "O_O_bonds": 0}, "structure_from_the_learned_potentials": {"cell_angstrom": [10.5, 10.5, 28.0], "elements": "O Si O Si O O O O O O Si O Si O O O O Si O Si O O O Si O O Si O O O O Si Si Si O O Si O Si O O O O O O O Si Si Si O Si O Si Si O Si O O O O Si O Si Si O O O O O O Si O O Hf O O O O O O O Hf O O Hf O O Hf Hf Hf Hf O O O O O Hf O O O O O Hf O Hf Hf Hf O Hf O Hf Hf O O O Hf O Hf Hf O O O O Hf O O O O O O Hf O O Hf O O Hf O O Hf Hf O O O O O O W O O Li W Li O O O Li Li Li O Li", "tags": "10001100010110110101101110011001111100011100111000100111100001000000010011211212221112221112221121211221212112211211211221221222211222112112221111111111111111111", "positions_angstrom": [[1.262, 2.962, 10.434], [8.499, 0.38, 6.468], [6.005, 5.307, 8.06], [9.253, 5.872, 7.003], [4.757, 10.408, 14.109], [8.05, 6.822, 10.597], [2.183, 1.842, 8.248], [8.112, 10.235, 7.911], [0.698, 2.908, 6.328], [6.388, 9.167, 9.571], [9.8, 2.844, 7.175], [0.189, 6.195, 10.534], [1.021, 1.79, 9.369], [5.594, 0.103, 7.441], [1.385, 4.745, 15.93], [3.866, 5.038, 16.939], [1.512, 9.627, 7.917], [0.416, 8.599, 13.433], [10.091, 1.973, 8.512], [1.024, 9.338, 10.569], [6.972, 4.319, 10.009], [7.318, 10.379, 5.456], [6.716, 1.274, 9.571], [7.096, 5.566, 11.092], [4.797, 8.183, 15.475], [7.854, 5.862, 6.17], [1.434, 7.113, 6.154], [2.35, 2.346, 12.854], [4.288, 7.99, 12.85], [1.994, 0.681, 5.888], [9.397, 4.352, 7.541], [8.0, 9.395, 14.076], [4.815, 3.653, 16.947], [1.118, 2.954, 12.09], [5.598, 6.217, 11.412], [9.354, 9.039, 13.226], [5.011, 2.874, 6.253], [5.503, 6.865, 5.952], [4.252, 7.87, 5.96], [1.224, 9.308, 12.189], [2.77, 6.281, 11.532], [0.902, 0.404, 10.183], [9.069, 6.907, 8.266], [4.816, 9.271, 5.244], [2.355, 8.58, 9.918], [4.167, 5.423, 13.617], [9.49, 7.122, 9.859], [2.5, 8.381, 8.309], [2.096, 2.129, 6.644], [8.59, 2.023, 6.445], [4.204, 6.401, 12.38], [5.71, 4.23, 5.672], [5.738, 3.947, 8.936], [1.183, 6.045, 11.843], [0.624, 6.985, 13.097], [5.11, 8.824, 13.988], [0.963, 4.577, 12.503], [1.685, 7.072, 7.773], [0.053, 6.23, 6.035], [9.991, 10.393, 6.162], [1.025, 9.971, 6.387], [10.115, 8.615, 10.112], [6.66, 10.376, 8.623], [6.28, 5.552, 6.459], [3.852, 8.416, 7.427], [5.303, 1.534, 5.371], [3.381, 3.003, 6.219], [5.571, 2.79, 7.797], [1.128, 8.597, 5.559], [9.393, 3.962, 14.79], [5.718, 0.02, 5.818], [2.946, 6.941, 5.468], [10.195, 2.442, 16.776], [8.357, 9.066, 17.39], [6.402, 9.004, 20.936], [4.671, 5.0, 19.234], [7.859, 7.274, 18.167], [6.4, 3.757, 20.937], [7.145, 3.159, 14.587], [8.153, 3.431, 22.748], [8.152, 8.683, 22.749], [4.65, 4.872, 21.23], [10.276, 7.927, 17.717], [1.224, 10.392, 18.972], [9.888, 1.272, 18.623], [9.901, 9.006, 20.932], [1.159, 0.989, 22.695], [8.151, 10.12, 21.222], [8.524, 3.291, 13.132], [2.82, 1.268, 18.572], [8.209, 3.344, 16.381], [9.904, 1.031, 20.741], [4.653, 0.989, 22.695], [2.898, 3.758, 20.938], [6.665, 8.659, 13.419], [9.915, 10.401, 17.073], [4.652, 10.119, 21.223], [4.546, 10.471, 19.024], [1.149, 3.429, 22.756], [8.223, 8.684, 15.505], [2.449, 2.704, 17.111], [6.401, 6.282, 20.746], [2.901, 7.535, 22.327], [8.185, 2.36, 18.466], [2.901, 2.282, 22.322], [5.933, 1.563, 14.66], [9.902, 2.285, 22.323], [10.124, 2.368, 12.34], [1.139, 9.265, 16.93], [1.147, 8.682, 22.75], [1.151, 4.87, 21.23], [9.674, 6.226, 18.596], [4.941, 7.392, 18.388], [2.904, 1.035, 20.735], [8.206, 10.35, 19.087], [3.172, 6.175, 18.483], [4.647, 3.429, 22.751], [6.396, 5.905, 18.631], [4.473, 9.045, 17.324], [9.904, 3.754, 20.936], [8.144, 0.992, 22.693], [1.233, 5.242, 18.74], [1.157, 6.242, 22.699], [1.15, 10.122, 21.222], [8.104, 5.051, 19.237], [2.906, 6.285, 20.743], [2.9, 9.01, 20.94], [9.901, 6.281, 20.746], [8.153, 6.241, 22.701], [7.416, 2.002, 11.832], [6.473, 1.114, 18.447], [6.4, 1.032, 20.737], [4.652, 8.679, 22.749], [6.402, 7.533, 22.327], [6.369, 4.411, 17.11], [9.609, 4.783, 17.282], [9.902, 7.537, 22.325], [4.78, 2.474, 18.163], [2.594, 7.854, 17.519], [6.399, 2.284, 22.32], [8.153, 4.871, 21.228], [4.652, 6.239, 22.705], [2.909, 10.41, 16.977], [6.857, 1.684, 16.534], [7.882, 4.952, 12.337], [4.708, 0.514, 11.176], [4.753, 3.286, 10.095], [5.665, 1.948, 11.136], [6.373, 9.798, 17.356], [7.63, 0.449, 14.194], [6.338, 8.322, 11.095], [0.937, 3.73, 17.275], [8.497, 1.511, 10.32], [0.991, 2.512, 19.01], [4.625, 2.896, 15.539], [5.157, 2.424, 12.856], [4.072, 6.152, 15.289], [3.434, 0.821, 12.778], [0.341, 5.09, 14.392], [0.966, 8.926, 14.93], [3.695, 3.551, 13.738]]}, "structure_after_r2SCAN": {"cell_angstrom": [10.5, 10.5, 28.0], "elements": "O Si O Si O O O O O O Si O Si O O O O Si O Si O O O Si O O Si O O O O Si Si Si O O Si O Si O O O O O O O Si Si Si O Si O Si Si O Si O O O O Si O Si Si O O O O O O Si O O Hf O O O O O O O Hf O O Hf O O Hf Hf Hf Hf O O O O O Hf O O O O O Hf O Hf Hf Hf O Hf O Hf Hf O O O Hf O Hf Hf O O O O Hf O O O O O O Hf O O Hf O O Hf O O Hf Hf O O O O O O W O O Li W Li O O O Li Li Li O Li", "tags": "10001100010110110101101110011001111100011100111000100111100001000000010011211212221112221112221121211221212112211211211221221222211222112112221111111111111111111", "positions_angstrom": [[1.27, 2.85, 10.427], [8.499, 0.38, 6.468], [6.005, 5.307, 8.06], [9.253, 5.872, 7.003], [4.653, 10.063, 13.772], [7.95, 6.753, 10.559], [2.183, 1.842, 8.248], [8.112, 10.235, 7.911], [0.698, 2.908, 6.328], [6.408, 9.166, 9.576], [9.8, 2.844, 7.175], [0.037, 5.978, 10.409], [0.995, 1.716, 9.335], [5.594, 0.103, 7.441], [1.299, 4.302, 15.724], [3.778, 4.535, 16.634], [1.512, 9.627, 7.917], [0.322, 8.344, 13.264], [10.091, 1.973, 8.512], [0.99, 9.262, 10.542], [7.005, 4.206, 9.984], [7.318, 10.379, 5.456], [6.671, 1.246, 9.629], [7.008, 5.485, 11.034], [4.682, 7.803, 15.171], [7.854, 5.862, 6.17], [1.434, 7.113, 6.154], [1.899, 2.055, 12.923], [4.061, 7.67, 12.606], [1.994, 0.681, 5.888], [9.397, 4.352, 7.541], [7.861, 8.898, 13.852], [4.725, 3.145, 16.656], [0.828, 2.731, 12.004], [5.453, 6.021, 11.188], [9.24, 8.659, 13.008], [5.011, 2.874, 6.253], [5.503, 6.865, 5.952], [4.252, 7.87, 5.96], [1.151, 9.228, 12.161], [2.625, 5.907, 11.282], [0.852, 0.32, 10.143], [9.069, 6.907, 8.266], [4.816, 9.271, 5.244], [2.336, 8.524, 9.919], [4.04, 5.078, 13.354], [9.416, 7.038, 9.849], [2.5, 8.381, 8.309], [2.096, 2.129, 6.644], [8.59, 2.023, 6.445], [4.042, 6.086, 12.14], [5.71, 4.23, 5.672], [5.738, 3.947, 8.936], [1.051, 5.765, 11.676], [0.615, 6.776, 12.889], [4.959, 8.475, 13.695], [0.69, 4.353, 12.41], [1.685, 7.072, 7.773], [0.053, 6.23, 6.035], [9.991, 10.393, 6.162], [1.025, 9.971, 6.387], [10.094, 8.495, 10.136], [6.66, 10.376, 8.623], [6.28, 5.552, 6.459], [3.852, 8.416, 7.427], [5.303, 1.534, 5.371], [3.381, 3.003, 6.219], [5.571, 2.79, 7.797], [1.128, 8.597, 5.559], [9.306, 3.533, 14.562], [5.718, 0.02, 5.818], [2.946, 6.941, 5.468], [10.085, 1.935, 16.491], [8.246, 8.531, 17.082], [6.296, 8.473, 20.629], [4.561, 4.483, 18.933], [7.762, 6.754, 17.888], [6.294, 3.226, 20.631], [6.986, 2.899, 14.43], [8.047, 2.9, 22.442], [8.046, 8.152, 22.442], [4.544, 4.341, 20.924], [10.165, 7.407, 17.441], [1.108, 9.876, 18.683], [9.772, 0.745, 18.325], [9.795, 8.475, 20.626], [1.053, 0.458, 22.389], [8.045, 9.589, 20.916], [8.289, 3.179, 12.952], [2.744, 0.773, 18.267], [8.098, 2.854, 16.17], [9.798, 0.5, 20.435], [4.547, 0.458, 22.388], [2.792, 3.228, 20.631], [6.513, 8.25, 13.117], [9.781, 9.886, 16.795], [4.547, 9.588, 20.917], [4.452, 9.958, 18.728], [1.043, 2.898, 22.449], [8.068, 8.061, 15.215], [2.335, 2.181, 16.783], [6.296, 5.751, 20.439], [2.795, 7.004, 22.021], [8.073, 1.844, 18.184], [2.795, 1.751, 22.016], [5.908, 1.21, 14.217], [9.796, 1.754, 22.017], [9.772, 2.193, 11.949], [1.038, 8.773, 16.738], [1.041, 8.151, 22.443], [1.045, 4.339, 20.924], [9.561, 5.712, 18.316], [4.834, 6.875, 18.075], [2.798, 0.504, 20.429], [8.098, 9.832, 18.785], [3.068, 5.654, 18.175], [4.541, 2.898, 22.445], [6.289, 5.402, 18.347], [4.367, 8.549, 17.049], [9.798, 3.223, 20.63], [8.038, 0.461, 22.386], [1.14, 4.7, 18.477], [1.052, 5.711, 22.393], [1.044, 9.591, 20.916], [7.991, 4.529, 18.937], [2.8, 5.754, 20.437], [2.794, 8.479, 20.634], [9.795, 5.75, 20.439], [8.047, 5.71, 22.394], [6.998, 1.683, 12.065], [6.368, 0.591, 18.11], [6.294, 0.501, 20.43], [4.547, 8.148, 22.442], [6.296, 7.002, 22.021], [6.261, 3.9, 16.868], [9.509, 4.266, 17.022], [9.796, 7.006, 22.018], [4.648, 1.961, 17.873], [2.496, 7.347, 17.237], [6.293, 1.753, 22.014], [8.047, 4.34, 20.922], [4.546, 5.708, 22.398], [2.814, 9.92, 16.718], [6.726, 1.215, 16.226], [7.676, 4.942, 12.373], [4.281, 0.49, 10.708], [4.677, 3.334, 10.052], [5.354, 1.803, 10.967], [6.279, 9.281, 17.064], [7.525, -0.059, 14.067], [6.308, 8.126, 10.957], [0.842, 3.203, 17.004], [8.436, 1.151, 10.816], [0.893, 2.0, 18.714], [4.534, 2.403, 15.252], [4.699, 2.115, 12.659], [4.064, 5.76, 15.03], [3.119, 0.644, 12.718], [0.198, 4.751, 14.278], [0.834, 8.581, 14.768], [3.416, 3.216, 13.684]]}, "run_times": ["melt and quench of 2 cells with the learned potential PET-MAD, 64 runs (161 atoms): 2,930 to 5,419 s each on 4 vCPUs (AMD EPYC, Intel Xeon).", "r²SCAN relaxation, 127 runs (161 atoms): 95 to 744 s each on 16 vCPUs (AMD EPYC, Intel Xeon).", "HSE06 single point, 4 runs (161 atoms): 447 to 603 s each on 16 vCPUs (AMD EPYC, Intel Xeon)."]}